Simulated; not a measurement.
{"formula": "TlCrS2", "space_group": "R3m", "property": "magnetic ordering temperature, exchange couplings and magnons", "method": {"name": "r²SCAN fit to collinear orders' energies, with a classical Monte Carlo", "program": "The DFT code and UppASD 6.0.2", "known_error": "On insulators in our tests, it came within a quarter of the measured ordering temperature for 8 of 17, and was mostly too high."}, "notes": ["These values belong to the calculated collinear order, which may well not be the real one, and another order would have others.", "The couplings are from the energies of collinear orders, with the relaxed crystal held. 14 runs were made, in cells of up to 16 atoms. The k-meshes have 60 to 128 points.", "The Curie–Weiss temperature is much rougher than an ordering temperature, and can have the wrong sign where couplings compete.", "A coupling's neighbours are the number of such pairs that an atom of its first site has, on average.", "With the same couplings, quantum spins S would have mean-field and Curie–Weiss temperatures (S + 1)/S times as large as these classical ones.", "For Cr, Mn, Fe and Ni, r²SCAN's couplings are about 1.2 to 2.2 times too strong (judging by Alaei et al., arXiv:2504.15764). Classical spins order too low, which partly hides that in the temperature.", "The values leave out spin–orbit coupling.", "The remaining notes are on the crystal's structure and ground state.", "r²SCAN can choose the wrong magnetic order, or give one to a crystal that really has none."], "caution": "Some of these results are doubtful; see the notes after them.", "structure": {"cell": {"a": 3.598, "c": 22.183}, "sites": [["Tl", "3a", 0, 0, 0], ["Cr", "3a", 0, 0, 0.167], ["S", "3a", 0, 0, 0.5575], ["S", "3a", 0, 0, 0.7757]], "relaxed_in": "r²SCAN", "starting_structure": "a measured one from the Crystallography Open Database"}, "values": {"curie_temperature_K": 66, "mean_field_temperature_K": 185, "curie_weiss_temperature_K": 185, "model_keeps_the_order": true, "magnon_bandwidth_meV": 49, "mean_spins_with_what_they_induce_μB": {"Cr": 3.0}, "chief_couplings": [{"pair": "Cr–Cr", "distance_Å": 3.6, "neighbours": 6, "J_meV": 9.1}, {"pair": "Cr–Cr", "distance_Å": 7.2, "neighbours": 6, "J_meV": -1.1}]}, "measured": ["The measured magnetic order is ferromagnetic (quoted by Damay et al., arXiv:1009.2616, 2010).", "A real order can be non-collinear, or repeat over a longer distance than any of the few arrangements that are calculated.", "Measured on TlCrS2 (phase not stated): Curie temperature 125 K (powder).", "Measured on TlCrS2 (phase not stated): Curie-Weiss temperature 120 K (powder, magnetic susceptibility)."], "ground_state": {"method": "r²SCAN", "program": "dft", "energy_above_hull_meV_per_atom": 10, "magnetic_order": "ferromagnetic", "kind_of_order_is_decided_in_this_method": false}, "notes_on_the_results": {"notes": ["They are fitted to E = −Σ J e·e over pairs of unit vectors, so a positive J favours parallel spins. There are 4 couplings, out to 7.7 Å, which take in those of longer bonds. Of the couplings, 2 are too small to tell from none, and taken as none. The fit misses the energies by 0.46 meV per spin, where those energies span 37 meV per spin. So large a misfit could hide weak couplings that matter, so the results are rough.", "All of one atom's couplings add up to: Cr +47.8 meV.", "In the model this order is stable against every small turn, so no spiral, canting or other order lies lower.", "In one direction its order has next to no stiffness, since its layers or chains are hardly coupled or since couplings cancel, and a lone layer or chain of such spins never quite orders. So the Monte Carlo's figure is only an estimate: the temperature at which the order spreads across the finite sample that was simulated, or across one of its layers. Whether and where the real crystal orders would depend on its anisotropy and on quantum fluctuations, which are left out.", "The magnons are from linear spin-wave theory without anisotropy, and some spins twist almost freely, at least in one direction, so no stiffness is given for the long waves.", "The remaining notes are on the crystal's structure and ground state.", "The magnetic order is undecided, since the lowest states are too close to rank with confidence.", "The gap depends on the order: in r²SCAN and on the same k-points, another state, with opposed spins and no net moment, has a gap that is 0.21 eV wider.", "Calculated moments can open a gap as narrow as this crystal's in one that is really a metal, as r²SCAN's do in TaSe₂, though a real gap may also be wider."]}, "run_times": {"this_property": ["r²SCAN single point, 6 runs (8 atoms, spin-polarised): from 11 s (128 k-points) to 22 s (120 k-points) on 4 vCPUs (AMD EPYC), summing to 99 s.", "r²SCAN single point, 8 runs (16 atoms, spin-polarised): from 8 s (60 k-points) to 18 s (80 k-points) on 16 vCPUs (AMD EPYC), summing to 99 s.", "UppASD, classical Heisenberg Monte Carlo temperature scan with the model's ground state and spin waves (1 spin and 6 couplings per cell, supercells of some thousands of spins): 20 s on 16 vCPUs (Intel Xeon).", "Together these used 38 vCPU-minutes."]}}